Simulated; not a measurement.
{"formula": "CsH3PO3F", "space_group": "P2_1/c", "property": "orbital make-up of the electronic states", "method": {"name": "r²SCAN+rVV10, with Löwdin's projections of the states", "program": "our DFT code", "known_error": "In our tests on 61 crystals, our DFT code and VASP agreed within 0.05 eV on a centre and 1 point on a share nine times in ten, but another choice of orbitals often changes a share by 10 to 60% of itself, and typically moves a centre by 0.1 eV, or by 0.3 for an early metal's d and 0.7 for a metal's p."}, "notes": ["Our DFT code projects the states on free atoms' orbitals, made orthogonal by Löwdin's method, and our own script averages over energy, so counts and shares are approximate.", "A shell's centre is the mean energy of the middle 80% of its filled states, over all its element's atoms, and its marks are the means around their 10% and 90% points. Its count includes its share of the bonds, so a formally empty shell has one too.", "What a shell has below the lowest energy that is counted, as in the 2s bands of N, O and F, is left out, so its count can be short.", "Energies are from the valence-band top, and states are counted down to −12 eV, or −17 for Cs 5p. A shell may have gaps between its marks, so its centre is a mean and needn't be a level. Weight in a distant band can pull a mark far out, and the centre too.", "The shares of the highest filled and the lowest empty state are means over any states that are degenerate with them. Those within 0.3 eV can differ, since a flatter band nearby can outweigh that state.", "The empty d shell of Cs isn't projected on, so the other atoms' shares take in part of that weight.", "These states are calculated without spin–orbit coupling, which would split Cs 5p.", "The remaining notes are on the crystal's structure and ground state.", "The gap in r²SCAN+rVV10 is typically 20 to 30% too narrow, by our tests."], "caution": "Some of these results are doubtful; see the notes after them.", "values": {"filled_shells": {"Cs 5p": {"electrons_per_atom": 6.0, "centre_eV": -5.05, "lower_mark_eV": -5.6, "upper_mark_eV": -3.9}, "H 1s": {"electrons_per_atom": 0.6, "centre_eV": -4.74, "lower_mark_eV": -8.5, "upper_mark_eV": -0.4}, "P 3p": {"electrons_per_atom": 1.5, "centre_eV": -4.86, "lower_mark_eV": -6.9, "upper_mark_eV": -2.4}, "O 2p": {"electrons_per_atom": 5.0, "centre_eV": -2.21, "lower_mark_eV": -6.6, "upper_mark_eV": -0.3}, "F 2p": {"electrons_per_atom": 5.7, "centre_eV": -2.58, "lower_mark_eV": -6.1, "upper_mark_eV": -1.6}}, "shares_within_0.3_eV_of_the_valence_band_top_percent": {"O 2p": 89, "H 1s": 5, "F 2p": 2, "P 3p": 1, "the rest": 3}, "shares_within_0.3_eV_of_the_conduction_band_bottom_percent": {"P 3p": 20, "H 1s": 9, "O 2p": 9, "the rest": 62}, "shares_of_the_highest_filled_state_percent": {"O 2p": 92, "F 2p": 3, "H 1s": 2, "P 3p": 1, "the rest": 2}, "shares_of_the_lowest_empty_state_percent": {"P 3p": 29, "O 2p": 11, "H 1s": 10, "the rest": 51}}, "structure": {"cell": {"a": 5.521, "b": 4.825, "c": 18.029, "beta": 91.04}, "sites": [["Cs", "4e", 0.2195, 0.1689, 0.4146], ["H", "4e", 0.1688, 0.0756, 0.2271], ["H", "4e", 0.2493, 0.5317, 0.5551], ["H", "4e", 0.3214, 0.5964, 0.2422], ["P", "4e", 0.2979, 0.2256, 0.1739], ["O", "4e", 0.183, 0.1756, 0.0981], ["O", "4e", 0.2451, 0.5394, 0.1924], ["O", "4e", 0.4363, 0.6578, 0.3179], ["F", "4e", 0.2854, 0.6917, 0.5182]], "relaxed_in": "r²SCAN+rVV10", "starting_structure": "a measured one from the Crystallography Open Database"}, "ground_state": {"method": "r²SCAN+rVV10", "program": "our DFT code", "energy_above_hull_meV_per_atom": 8, "magnetic_order": "none"}, "notes_on_the_results": {"notes": ["The highest energy at which Cs 5p holds most of the states is −4.70 eV, and the next band begins 0.15 eV above that.", "The rest of the states lies in shells that aren't named, such as most elements' outer s, or in no orbital, as between the atoms. At the conduction-band bottom it is so large that the named shells are a poor description. Most metals' empty p shells aren't projected on, so their neighbours' counts and shares take in part of that weight."]}, "run_times": {"this_property": ["Our DFT code, r²SCAN+rVV10 single point with density of states (36 atoms, 75 k-points, 360-point k-mesh for the density of states): 57 s on 16 vCPUs (AMD EPYC)."]}}